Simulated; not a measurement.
{"formula": "LaHTe", "space_group": "P-6m2", "property": "elastic stiffness", "method": {"name": "r²SCAN, from the stresses under strains of about 1% with the atoms relaxed, at 0 K", "program": "dft", "known_error": "In our tests of r²SCAN on semiconductors and insulators without moments, the bulk modulus was typically 6% from the measured one (167 crystals), and the shear modulus 4%, mostly too high (57)."}, "notes": ["The constants are the independent ones, in Voigt's notation, with x along a and y in the plane of a and b.", "The first three moduli are a polycrystal's, as Hill's means of Reuss's and Voigt's bounds, and they give the sound speeds and the Debye temperature. The hydrostatic bulk modulus is a single crystal's, in the limit of zero pressure. The minimum conductivity is Cahill's estimate of what vibrations alone would carry in the same solid fully disordered, at high temperature, and isn't the crystal's.", "An elastically stable crystal can still have unstable vibrations.", "The values leave out spin–orbit coupling.", "The remaining notes are on the crystal's structure and ground state.", "The gap in r²SCAN is typically 20 to 30% too narrow, by our tests.", "With spin–orbit coupling a gap in r²SCAN is usually too narrow, so it needn't be nearer the real one than the gap without."], "values": {"bulk_modulus_GPa": 63.6, "shear_modulus_GPa": 44.4, "young_modulus_GPa": 108, "poisson_ratio": 0.22, "elastically_stable": true, "elastic_constants_GPa": {"C11": 118, "C12": 36.0, "C13": 33.9, "C33": 128, "C44": 47.1}, "density_g_per_cm3": 6.41, "hydrostatic_bulk_modulus_GPa": 63.6, "bulk_modulus_bounds_GPa": [63.6, 63.6], "shear_modulus_bounds_GPa": [44.3, 44.4], "universal_anisotropy_index": 0.02, "bulk_over_shear_modulus": 1.43, "young_moduli_along_x_y_z_GPa": [102, 102, 113], "linear_compressibilities_along_x_y_z_per_TPa": [5.4, 5.4, 4.93], "longitudinal_sound_speed_km_per_s": 4.38, "transverse_sound_speed_km_per_s": 2.63, "mean_sound_speed_km_per_s": 2.91, "debye_temperature_K": 304, "minimum_lattice_thermal_conductivity_W_per_m_K": 0.66}, "structure": {"cell": {"a": 4.243, "c": 4.446}, "sites": [["La", "1a", 0, 0, 0], ["H", "1c", "1/3", "2/3", 0], ["Te", "1f", "2/3", "1/3", 0.5]], "relaxed_in": "r²SCAN", "starting_structure": "a calculated one from the Open Quantum Materials Database"}, "ground_state": {"method": "r²SCAN", "program": "dft", "energy_above_hull_meV_per_atom": 0, "magnetic_order": "none"}, "run_times": {"this_property": ["r²SCAN relaxation in a fixed cell for the elastic constants, 4 runs (3 atoms, 7×7×7 k-mesh): from 6 s (1 step) to 19 s (3 steps) on 4 vCPUs (Intel Xeon), summing to 50 s."]}}